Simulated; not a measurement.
{"subject": "A step of wet etching: the Si–O bond of SiF₃–OSi(OH)F₂, attacked in water by F⁻, with 3 further water molecules", "context": "The cluster is a free molecule that stands for one site of SiO₂, with no lattice to hold it. The etchant is met in ammonium fluoride and buffered HF. Clusters and etchants are crossed systematically, so this needn't be a workable etch, and one step's rate isn't a film's etch rate.", "cluster_smiles": "O[Si](F)(F)[O:2][Si:1](F)(F)F", "etchant_smiles": "[F-:3]", "numbered_atoms": "1 is the centre, 2 leaves it, and 3 or an atom like it attacks. Protons on N, O, S and halogens are free to move, so the names are of the starting forms.", "total_charge": -1, "method": {"search": "A learned potential (OrbMol-v2), with a correction for the solvent that we fitted to DFT, searched at random for the complexes, intermediates and saddles, with protons passing directly or by way of the other molecules. It kept only paths on which the named etchant breaks the named bond, though a water may bind the centre too, and which leave the cluster's other bonds whole. So an attack by another of the molecules, on another bond or on a capping group may be faster. Most of that search ran on a quicker network that we taught to copy the potential, which then refined the lowest. All structures are closed shells, so no path by way of radicals, or of the solid's own electrons and holes, was searched.", "structures_and_vibrations": "B3LYP-D4 in PySCF, in a C-PCM continuum of water with SMD's radii (but at least 2 Å for metals), then converged the lowest candidates, followed each saddle downhill to both its ends by relaxations in short steps, and gave the vibrations, by differences of its forces. Its basis is def2-SVP on H to F, and def2-TZVP on heavier atoms without the main groups' f functions, with diffuse functions on N, chalcogens and halogens. Every structure, vibration and energy here is from DFT or beyond. ", "energies": "Final energies are single points by PySCF, in the def2-TZVPD basis with density fitting, in SMD's continuum of water at 25 °C, with SMD18's radii for Br and I and at least 2 Å for each metal. Elements past Kr have def2's scalar-relativistic core potentials, and there is no other relativity, no spin–orbit coupling and no counterpoise correction. The second continuum is C-PCM, with 1.2 times the van der Waals radii (1.32 Å for H, and at least 2.4 Å for metals) and no surface tensions. The values in a vacuum are on the same structures. There most ions with two or more negative charges don't bind their last electrons, which only the basis holds in. CCSD(T) is a composite estimate of its basis limit in a vacuum, with ωB97M-V's solvation energy added: Hartree–Fock in quadruple zeta, MP2's correlation extrapolated from triple and quadruple zeta (both by PySCF), and Psi4's DLPNO-CCSD(T) less its local MP2 in triple zeta, with its normal cut-offs, but for a tight one on pairs and looser ones on triples. The bases are jun-cc-pV(n+d)Z for H, B to F and Al to Cl, cc-pwCVnZ for the d block, and aug-cc-pwCVnZ less its highest diffuse shell for the heavier p block, with core potentials from Cu on. The d block's outer cores and the heavier p block's d shells are correlated, and other cores are frozen. On 14 small reactions of ours, the local approximation was 0.014 eV (0.6% of their mean size) from canonical CCSD(T) on average, and at most 0.04 eV (3%), and bound every complex a little too weakly.", "charges_and_bond_orders": "Charges, Wiberg's bond orders (both in intrinsic atomic orbitals) and frontier levels are ωB97M-V's in SMD. Atoms are numbered by their lines in that point's own structure, and angles are in degrees.", "free_energies": "A free energy adds to each method's energy the zero-point and thermal terms of a rigid rotor and harmonic oscillator, with Grimme's free-rotor entropy for soft modes, at 1 mol/L. Each state is the lowest arrangement that was found for it, with no symmetry number or entropy of conformers, so values are for one bond. Changes of conformer and of hydrogen bonds, the moves of protons away from an intermediate's centre or within the reactants' and products' complexes, and a metal's uptake of water are all taken to be fast.", "barriers_and_rates": "The barrier is the largest rise in free energy along the path, from the separate reactants, their complex, or any intermediate that is reached before that rise's top. B3LYP-D4, with estimated thermal terms, judges which minima off the path are so reached. But where such a minimum seemed deep enough to raise the barrier, and its way in lay within about 30 kJ/mol of that top, ωB97M-V at 25 °C settles it for all methods. Every method's barrier is along the path that is lowest by ωB97M-V, which needn't be its own lowest. Rates are Eyring's, with no tunnelling or recrossing. The continuum is that of pure water at 25 °C at every temperature, which is a rough stand-in for a hot or concentrated bath, and its own entropy is counted in the energy. Bringing molecules together costs a gas's entropy here, so a barrier from the separate reactants probably grows too fast with temperature, by roughly 15 kJ/mol in 100 K, and these rates give no reliable activation energy."}, "known_errors": "These calculations missed their check against measurements, in every method. On 31 measured rates of molecules in water, ωB97M-V's barriers are 13 kJ/mol (17%) off on average, which is over a hundredfold in rate. It orders 49 of 53 clearly different pairs of molecules' rates rightly, but its differences are about as far off as the measured ones are large. Against 19 etch rates of Si, Ge and their compounds, each taken as one site's barrier, it's 27 kJ/mol (30%) off, and orders only 16 of 21 clear pairs rightly, so it doesn't predict selectivities. Its 22 activation energies are 30 kJ/mol (51%) too low on average. No molecule tested an oxidation, fluoride's attack on Si, or any bond of Si or Ge but Si–O, and nothing tested HfO₂, ZrO₂, a low-k film or any III–V compound but AlN. For Si–O bonds, ωB97M-V's barriers are 13 kJ/mol (19%) too high on average for four methylsiloxanes with H₃O⁺ and OH⁻, but 30 (30%) too low against six etch rates of silica. In our own tests, three new searches in place of the one, with an earlier and less thorough way of following them up, moved 102 barriers by 4 kJ/mol (6%) on average, 13 of them by over 10, and by at most 26. Converging and vibrating the structures again in a triple-zeta basis on every atom moved 21 smaller cases' barriers by 1.2 kJ/mol (1.4%) on average, and by at most 4. The forces leave out the grid's response. Adding it, on a finer grid, moved 34 structures' free energies by 0.3 kJ/mol on average (0.4% of a typical barrier), and by at most 3.", "separate_reactants": {"about": "The zero of every level is the cluster alone at 1 mol/L, and the etchant together with its waters at 1 mol/L, each in the continuum.", "cluster": {"centre": "Si6", "centre's_charge": 2.18, "centre's_neighbours": [{"atoms": "Si6–O5", "group": "O(Si), which leaves", "length_ang": 1.583, "bond_order": 0.75, "charge": -1.03, "hydrogen_bonds_accepted": 0}, {"atoms": "Si6–F7", "group": "F", "length_ang": 1.579, "bond_order": 0.67, "charge": -0.56, "hydrogen_bonds_accepted": 0, "angle_from_the_leaving_atom": 111}, {"atoms": "Si6–F8", "group": "F", "length_ang": 1.579, "bond_order": 0.67, "charge": -0.56, "hydrogen_bonds_accepted": 0, "angle_from_the_leaving_atom": 111}, {"atoms": "Si6–F9", "group": "F", "length_ang": 1.579, "bond_order": 0.67, "charge": -0.56, "hydrogen_bonds_accepted": 0, "angle_from_the_leaving_atom": 111}], "highest_filled_eV": -12.873, "lowest_empty_eV": 0.439, "imaginary_modes_counted_as_real_per_cm": ["33i", "20i"]}, "etchant_with_its_waters": {"molecules": "F⁻ + 3 H₂O", "highest_filled_eV": -11.043, "imaginary_modes_counted_as_real_per_cm": ["44i"]}}, "mechanism": "associative: the centre takes a new group, and the bond breaks afterwards", "lowest_path_found": [{"point": "the reactants' complex", "molecules": "Si₂HO₂F₅ + F⁻ + 3 H₂O", "free_energy_at_25_C_kJ_per_mol": {"ωB97M-V": 5.1, "PBE0-D3(BJ)": 8.2, "r²SCAN-D4": -1.9, "LC-ωPBE-D3(BJ)": 12.2, "ωB97M-V in C-PCM": 0.3}, "energy_without_thermal_terms_by_ωB97M-V_kJ_per_mol": -64.9, "centre": "Si6", "centre's_charge": 2.13, "centre's_neighbours": [{"atoms": "Si6–O5", "group": "O(Si), which leaves", "length_ang": 1.587, "bond_order": 0.75, "charge": -1.02, "hydrogen_bonds_accepted": 0}, {"atoms": "Si6–F7", "group": "F", "length_ang": 1.591, "bond_order": 0.65, "charge": -0.57, "hydrogen_bonds_accepted": 0, "angle_from_the_leaving_atom": 107}, {"atoms": "Si6–F8", "group": "F", "length_ang": 1.58, "bond_order": 0.66, "charge": -0.56, "hydrogen_bonds_accepted": 0, "angle_from_the_leaving_atom": 117}, {"atoms": "Si6–F9", "group": "F", "length_ang": 1.584, "bond_order": 0.66, "charge": -0.57, "hydrogen_bonds_accepted": 0, "angle_from_the_leaving_atom": 113}]}, {"point": "held point 1", "what": "No lower saddle was found for this part, in which Si6–O11 forms, H14 moves from F10 to O1 and H15 moves from O11 to F10. In its place this is the structure relaxed with Si6–O11 held apart, from which DFT falls to the bonded side when it's let go.", "force_left_on_that_bond_eV_per_ang": 0.04, "free_energy_at_25_C_kJ_per_mol": {"ωB97M-V": 12.3, "PBE0-D3(BJ)": 9.9, "r²SCAN-D4": 4.5, "LC-ωPBE-D3(BJ)": 16.8, "ωB97M-V in C-PCM": 5.7}, "energy_without_thermal_terms_by_ωB97M-V_kJ_per_mol": -54.1, "centre": "Si6", "centre's_charge": 2.15, "centre's_neighbours": [{"atoms": "Si6–O5", "group": "O(Si), which leaves", "length_ang": 1.575, "bond_order": 0.78, "charge": -1.03, "hydrogen_bonds_accepted": 0}, {"atoms": "Si6–F7", "group": "F", "length_ang": 1.581, "bond_order": 0.67, "charge": -0.56, "hydrogen_bonds_accepted": 0, "angle_from_the_leaving_atom": 113}, {"atoms": "Si6–F8", "group": "F", "length_ang": 1.586, "bond_order": 0.66, "charge": -0.57, "hydrogen_bonds_accepted": 0, "angle_from_the_leaving_atom": 111}, {"atoms": "Si6–F9", "group": "F", "length_ang": 1.582, "bond_order": 0.67, "charge": -0.56, "hydrogen_bonds_accepted": 0, "angle_from_the_leaving_atom": 112}, {"atoms": "Si6–O11", "group": "OH₂", "length_ang": 3.369, "bond_order": 0, "charge": -0.79, "hydrogen_bonds_accepted": 1, "angle_from_the_leaving_atom": 74}]}, {"point": "intermediate 1", "what": "an adduct", "molecules": "Si₂H₂O₃F₅⁻ + HF + 2 H₂O", "free_energy_at_25_C_kJ_per_mol": {"ωB97M-V": -37.4, "PBE0-D3(BJ)": -40.0, "r²SCAN-D4": -47.0, "LC-ωPBE-D3(BJ)": -36.9, "ωB97M-V in C-PCM": -42.8}, "energy_without_thermal_terms_by_ωB97M-V_kJ_per_mol": -114.0, "centre": "Si6", "centre's_charge": 2.01, "centre's_neighbours": [{"atoms": "Si6–O5", "group": "O(Si), which leaves", "length_ang": 1.67, "bond_order": 0.64, "charge": -1.03, "hydrogen_bonds_accepted": 0}, {"atoms": "Si6–F7", "group": "F", "length_ang": 1.704, "bond_order": 0.51, "charge": -0.64, "hydrogen_bonds_accepted": 0, "angle_from_the_leaving_atom": 92}, {"atoms": "Si6–F8", "group": "F", "length_ang": 1.707, "bond_order": 0.49, "charge": -0.62, "hydrogen_bonds_accepted": 1, "angle_from_the_leaving_atom": 90}, {"atoms": "Si6–F9", "group": "F", "length_ang": 1.634, "bond_order": 0.6, "charge": -0.6, "hydrogen_bonds_accepted": 0, "angle_from_the_leaving_atom": 118}, {"atoms": "Si6–O12", "group": "OH", "length_ang": 1.676, "bond_order": 0.68, "charge": -0.88, "hydrogen_bonds_accepted": 1, "angle_from_the_leaving_atom": 120}], "imaginary_modes_counted_as_real_per_cm": ["9i"]}, {"point": "saddle 1", "what": "Between the two ends of its descents, Si6–F10 forms and H18 moves from F10 to O12.", "unstable_mode_per_cm": "164i", "that_mode_mostly_changes": ["Si6–F10", "O12–H18", "F10–H18"], "free_energy_at_25_C_kJ_per_mol": {"ωB97M-V": 1.5, "PBE0-D3(BJ)": 8.3, "r²SCAN-D4": -5.7, "LC-ωPBE-D3(BJ)": 7.7, "ωB97M-V in C-PCM": -1.4}, "energy_without_thermal_terms_by_ωB97M-V_kJ_per_mol": -83.1, "centre": "Si6", "centre's_charge": 1.98, "centre's_neighbours": [{"atoms": "Si6–O5", "group": "O(Si), which leaves", "length_ang": 1.722, "bond_order": 0.56, "charge": -1.03, "hydrogen_bonds_accepted": 0}, {"atoms": "Si6–F7", "group": "F", "length_ang": 1.679, "bond_order": 0.54, "charge": -0.63, "hydrogen_bonds_accepted": 0, "angle_from_the_leaving_atom": 90}, {"atoms": "Si6–F8", "group": "F", "length_ang": 1.661, "bond_order": 0.54, "charge": -0.63, "hydrogen_bonds_accepted": 0, "angle_from_the_leaving_atom": 96}, {"atoms": "Si6–F9", "group": "F", "length_ang": 1.692, "bond_order": 0.53, "charge": -0.64, "hydrogen_bonds_accepted": 0, "angle_from_the_leaving_atom": 169}, {"atoms": "Si6–F10", "group": "FH", "length_ang": 2.183, "bond_order": 0.2, "charge": -0.53, "hydrogen_bonds_accepted": 0, "angle_from_the_leaving_atom": 85}, {"atoms": "Si6–O11", "group": "OH", "length_ang": 1.728, "bond_order": 0.6, "charge": -0.89, "hydrogen_bonds_accepted": 1, "angle_from_the_leaving_atom": 89}], "other_changing_bonds": [{"atoms": "F10–H18", "length_ang": 1.101, "bond_order": 0.45}, {"atoms": "O12–H18", "length_ang": 1.257, "bond_order": 0.37}]}, {"point": "intermediate 2", "what": "an adduct", "molecules": "Si₂H₂O₃F₆²⁻ + H₃O⁺ + H₂O", "free_energy_at_25_C_kJ_per_mol": {"ωB97M-V": -2.9, "PBE0-D3(BJ)": 2.6, "r²SCAN-D4": -11.9, "LC-ωPBE-D3(BJ)": 0.7, "ωB97M-V in C-PCM": 1.7}, "energy_without_thermal_terms_by_ωB97M-V_kJ_per_mol": -92.6, "centre": "Si6", "centre's_charge": 1.96, "centre's_neighbours": [{"atoms": "Si6–O5", "group": "O(Si), which leaves", "length_ang": 1.754, "bond_order": 0.52, "charge": -1.04, "hydrogen_bonds_accepted": 0}, {"atoms": "Si6–F7", "group": "F", "length_ang": 1.71, "bond_order": 0.5, "charge": -0.66, "hydrogen_bonds_accepted": 0, "angle_from_the_leaving_atom": 176}, {"atoms": "Si6–F8", "group": "F", "length_ang": 1.702, "bond_order": 0.51, "charge": -0.65, "hydrogen_bonds_accepted": 0, "angle_from_the_leaving_atom": 91}, {"atoms": "Si6–F9", "group": "F", "length_ang": 1.702, "bond_order": 0.5, "charge": -0.66, "hydrogen_bonds_accepted": 0, "angle_from_the_leaving_atom": 93}, {"atoms": "Si6–F10", "group": "F", "length_ang": 1.79, "bond_order": 0.41, "charge": -0.59, "hydrogen_bonds_accepted": 1, "angle_from_the_leaving_atom": 88}, {"atoms": "Si6–O11", "group": "OH", "length_ang": 1.774, "bond_order": 0.54, "charge": -0.88, "hydrogen_bonds_accepted": 1, "angle_from_the_leaving_atom": 89}], "imaginary_modes_counted_as_real_per_cm": ["31i"]}, {"point": "saddle 2", "what": "Between the two ends of its descents, H14 moves from O11 to O5.", "unstable_mode_per_cm": "500i", "that_mode_mostly_changes": ["O11–H14", "O5–H14"], "free_energy_at_25_C_kJ_per_mol": {"ωB97M-V": -20.1, "PBE0-D3(BJ)": -13.7, "r²SCAN-D4": -29.9, "LC-ωPBE-D3(BJ)": -15.0, "ωB97M-V in C-PCM": -21.1}, "energy_without_thermal_terms_by_ωB97M-V_kJ_per_mol": -100.7, "note": "By ωB97M-V, with the thermal terms, it lies under a neighbouring minimum, and so is no barrier from that side.", "centre": "Si6", "centre's_charge": 1.97, "centre's_neighbours": [{"atoms": "Si6–O5", "group": "OH(Si), which leaves", "length_ang": 1.969, "bond_order": 0.35, "charge": -0.93, "hydrogen_bonds_accepted": 0}, {"atoms": "Si6–F7", "group": "F", "length_ang": 1.68, "bond_order": 0.53, "charge": -0.64, "hydrogen_bonds_accepted": 0, "angle_from_the_leaving_atom": 176}, {"atoms": "Si6–F8", "group": "F", "length_ang": 1.687, "bond_order": 0.52, "charge": -0.65, "hydrogen_bonds_accepted": 0, "angle_from_the_leaving_atom": 87}, {"atoms": "Si6–F9", "group": "F", "length_ang": 1.716, "bond_order": 0.49, "charge": -0.61, "hydrogen_bonds_accepted": 1, "angle_from_the_leaving_atom": 85}, {"atoms": "Si6–F10", "group": "F", "length_ang": 1.689, "bond_order": 0.5, "charge": -0.64, "hydrogen_bonds_accepted": 0, "angle_from_the_leaving_atom": 86}, {"atoms": "Si6–O12", "group": "OH", "length_ang": 1.749, "bond_order": 0.57, "charge": -0.9, "hydrogen_bonds_accepted": 1, "angle_from_the_leaving_atom": 89}], "other_changing_bonds": [{"atoms": "O5–H14", "length_ang": 1.198, "bond_order": 0.42}, {"atoms": "O11–H14", "length_ang": 1.216, "bond_order": 0.41}]}, {"point": "intermediate 3", "what": "an adduct", "molecules": "Si₂H₃O₃F₆⁻ + 2 H₂O", "free_energy_at_25_C_kJ_per_mol": {"ωB97M-V": -24.5, "PBE0-D3(BJ)": -15.4, "r²SCAN-D4": -28.4, "LC-ωPBE-D3(BJ)": -15.5, "ωB97M-V in C-PCM": -30.0}, "energy_without_thermal_terms_by_ωB97M-V_kJ_per_mol": -106.7, "centre": "Si6", "centre's_charge": 2.0, "centre's_neighbours": [{"atoms": "Si6–O5", "group": "OH(Si), which leaves", "length_ang": 2.276, "bond_order": 0.2, "charge": -0.89, "hydrogen_bonds_accepted": 0}, {"atoms": "Si6–F7", "group": "F", "length_ang": 1.651, "bond_order": 0.56, "charge": -0.62, "hydrogen_bonds_accepted": 0, "angle_from_the_leaving_atom": 176}, {"atoms": "Si6–F8", "group": "F", "length_ang": 1.674, "bond_order": 0.54, "charge": -0.63, "hydrogen_bonds_accepted": 0, "angle_from_the_leaving_atom": 83}, {"atoms": "Si6–F9", "group": "F", "length_ang": 1.693, "bond_order": 0.52, "charge": -0.6, "hydrogen_bonds_accepted": 1, "angle_from_the_leaving_atom": 81}, {"atoms": "Si6–F10", "group": "F", "length_ang": 1.671, "bond_order": 0.53, "charge": -0.63, "hydrogen_bonds_accepted": 0, "angle_from_the_leaving_atom": 82}, {"atoms": "Si6–O12", "group": "OH", "length_ang": 1.725, "bond_order": 0.6, "charge": -0.89, "hydrogen_bonds_accepted": 1, "angle_from_the_leaving_atom": 85}], "imaginary_modes_counted_as_real_per_cm": ["22i"]}, {"point": "saddle 3", "what": "Between the two ends of its descents, Si6–O5 breaks.", "unstable_mode_per_cm": "15i", "that_mode_mostly_changes": ["O5–Si6"], "free_energy_at_25_C_kJ_per_mol": {"ωB97M-V": -20.3, "PBE0-D3(BJ)": -10.9, "r²SCAN-D4": -23.7, "LC-ωPBE-D3(BJ)": -11.2, "ωB97M-V in C-PCM": -26.3}, "energy_without_thermal_terms_by_ωB97M-V_kJ_per_mol": -102.9, "centre": "Si6", "centre's_charge": 2.01, "centre's_neighbours": [{"atoms": "Si6–O5", "group": "OH(Si), which leaves", "length_ang": 2.434, "bond_order": 0.14, "charge": -0.89, "hydrogen_bonds_accepted": 0}, {"atoms": "Si6–F7", "group": "F", "length_ang": 1.671, "bond_order": 0.53, "charge": -0.63, "hydrogen_bonds_accepted": 0, "angle_from_the_leaving_atom": 81}, {"atoms": "Si6–F8", "group": "F", "length_ang": 1.669, "bond_order": 0.56, "charge": -0.63, "hydrogen_bonds_accepted": 0, "angle_from_the_leaving_atom": 80}, {"atoms": "Si6–F9", "group": "F", "length_ang": 1.645, "bond_order": 0.57, "charge": -0.62, "hydrogen_bonds_accepted": 0, "angle_from_the_leaving_atom": 176}, {"atoms": "Si6–F10", "group": "F", "length_ang": 1.691, "bond_order": 0.52, "charge": -0.63, "hydrogen_bonds_accepted": 1, "angle_from_the_leaving_atom": 82}, {"atoms": "Si6–O12", "group": "OH", "length_ang": 1.709, "bond_order": 0.63, "charge": -0.89, "hydrogen_bonds_accepted": 1, "angle_from_the_leaving_atom": 84}]}, {"point": "the products' complex", "molecules": "SiHOF₄⁻ + SiH₂O₂F₂ + 2 H₂O", "free_energy_at_25_C_kJ_per_mol": {"ωB97M-V": -44.6, "PBE0-D3(BJ)": -43.0, "r²SCAN-D4": -49.4, "LC-ωPBE-D3(BJ)": -38.8, "ωB97M-V in C-PCM": -48.4}, "energy_without_thermal_terms_by_ωB97M-V_kJ_per_mol": -127.5, "centre": "Si6", "centre's_charge": 2.06, "centre's_neighbours": [{"atoms": "Si6–O5", "group": "OH(Si), which leaves", "length_ang": 4.631, "bond_order": 0, "charge": -0.94, "hydrogen_bonds_accepted": 0}, {"atoms": "Si6–F7", "group": "F", "length_ang": 1.641, "bond_order": 0.58, "charge": -0.59, "hydrogen_bonds_accepted": 1}, {"atoms": "Si6–F8", "group": "F", "length_ang": 1.685, "bond_order": 0.53, "charge": -0.64, "hydrogen_bonds_accepted": 0}, {"atoms": "Si6–F9", "group": "F", "length_ang": 1.698, "bond_order": 0.5, "charge": -0.62, "hydrogen_bonds_accepted": 1}, {"atoms": "Si6–F10", "group": "F", "length_ang": 1.631, "bond_order": 0.6, "charge": -0.6, "hydrogen_bonds_accepted": 0}, {"atoms": "Si6–O11", "group": "OH", "length_ang": 1.668, "bond_order": 0.69, "charge": -0.87, "hydrogen_bonds_accepted": 1}]}], "barrier": {"at_25_C_kJ_per_mol": {"ωB97M-V": 38.9, "PBE0-D3(BJ)": 48.3, "r²SCAN-D4": 41.2, "LC-ωPBE-D3(BJ)": 44.6, "ωB97M-V in C-PCM": 44.4}, "range_over_the_methods_kJ_per_mol": 9.4, "that_range_as_percent_of_ωB97M-V's_barrier": 24, "by_ωB97M-V_it_runs": "from intermediate 1 to saddle 1", "its_parts_by_ωB97M-V_kJ_per_mol": {"energy_in_a_vacuum": 124.0, "the_continuum": -93.1, "zero_point_energy": 1.0, "thermal_enthalpy": -3.5, "minus_T_times_entropy": 10.6}, "the_same_rise_by_the_structures'_B3LYP-D4_kJ_per_mol": 44.7}, "rates": [{"celsius": 25, "barrier_by_ωB97M-V_kJ_per_mol": 38.9, "log10_of_the_rate_per_second_with_1_mol_per_L_of_etchant": {"ωB97M-V": 6.0, "PBE0-D3(BJ)": 4.3, "r²SCAN-D4": 5.6, "LC-ωPBE-D3(BJ)": 5.0, "ωB97M-V in C-PCM": 5.0}}, {"celsius": 80, "barrier_by_ωB97M-V_kJ_per_mol": 40.4, "log10_of_the_rate_per_second_with_1_mol_per_L_of_etchant": {"ωB97M-V": 6.9, "PBE0-D3(BJ)": 5.5, "r²SCAN-D4": 6.6, "LC-ωPBE-D3(BJ)": 6.1, "ωB97M-V in C-PCM": 6.1}}], "another_path": {"mechanism": "associative: the centre takes a new group, and the bond breaks afterwards", "points": ["the reactants' complex", {"point": "held point 2", "what": "No lower saddle was found for this part, in which Si6–O11 forms and H14 moves from F10 to O1. In its place this is the structure relaxed with Si6–O11 held apart, from which DFT falls to the bonded side when it's let go.", "force_left_on_that_bond_eV_per_ang": 0.04, "free_energy_at_25_C_kJ_per_mol": {"ωB97M-V": 13.4, "PBE0-D3(BJ)": 9.9, "r²SCAN-D4": 5.3, "LC-ωPBE-D3(BJ)": 16.7, "ωB97M-V in C-PCM": 7.2}, "energy_without_thermal_terms_by_ωB97M-V_kJ_per_mol": -54.8, "centre": "Si6", "centre's_charge": 2.15, "centre's_neighbours": [{"atoms": "Si6–O5", "group": "O(Si), which leaves", "length_ang": 1.575, "bond_order": 0.78, "charge": -1.03, "hydrogen_bonds_accepted": 0}, {"atoms": "Si6–F7", "group": "F", "length_ang": 1.581, "bond_order": 0.67, "charge": -0.56, "hydrogen_bonds_accepted": 0, "angle_from_the_leaving_atom": 112}, {"atoms": "Si6–F8", "group": "F", "length_ang": 1.587, "bond_order": 0.66, "charge": -0.57, "hydrogen_bonds_accepted": 0, "angle_from_the_leaving_atom": 111}, {"atoms": "Si6–F9", "group": "F", "length_ang": 1.582, "bond_order": 0.66, "charge": -0.56, "hydrogen_bonds_accepted": 0, "angle_from_the_leaving_atom": 113}, {"atoms": "Si6–O11", "group": "OH₂", "length_ang": 3.369, "bond_order": 0, "charge": -0.86, "hydrogen_bonds_accepted": 0, "angle_from_the_leaving_atom": 77}]}, {"point": "intermediate 4", "what": "an adduct", "molecules": "Si₂H₃O₃F₅ + F⁻ + 2 H₂O", "free_energy_at_25_C_kJ_per_mol": {"ωB97M-V": -16.5, "PBE0-D3(BJ)": -19.8, "r²SCAN-D4": -26.9, "LC-ωPBE-D3(BJ)": -16.0, "ωB97M-V in C-PCM": -23.2}, "energy_without_thermal_terms_by_ωB97M-V_kJ_per_mol": -100.7, "centre": "Si6", "centre's_charge": 2.05, "centre's_neighbours": [{"atoms": "Si6–O5", "group": "O(Si), which leaves", "length_ang": 1.644, "bond_order": 0.66, "charge": -1.03, "hydrogen_bonds_accepted": 0}, {"atoms": "Si6–F7", "group": "F", "length_ang": 1.627, "bond_order": 0.6, "charge": -0.6, "hydrogen_bonds_accepted": 0, "angle_from_the_leaving_atom": 117}, {"atoms": "Si6–F8", "group": "F", "length_ang": 1.627, "bond_order": 0.6, "charge": -0.6, "hydrogen_bonds_accepted": 0, "angle_from_the_leaving_atom": 117}, {"atoms": "Si6–F9", "group": "F", "length_ang": 1.666, "bond_order": 0.56, "charge": -0.63, "hydrogen_bonds_accepted": 0, "angle_from_the_leaving_atom": 94}, {"atoms": "Si6–O12", "group": "OH₂", "length_ang": 1.83, "bond_order": 0.46, "charge": -0.74, "hydrogen_bonds_accepted": 0, "angle_from_the_leaving_atom": 94}]}, {"point": "saddle 4", "what": "Between the two ends of its descents, H15 moves from O11 to O12 and H17 moves from O12 to F10.", "unstable_mode_per_cm": "448i", "that_mode_mostly_changes": ["O12–H15", "O11–H15"], "free_energy_at_25_C_kJ_per_mol": {"ωB97M-V": -12.0, "PBE0-D3(BJ)": -17.8, "r²SCAN-D4": -29.1, "LC-ωPBE-D3(BJ)": -13.8, "ωB97M-V in C-PCM": -14.4}, "energy_without_thermal_terms_by_ωB97M-V_kJ_per_mol": -91.8, "centre": "Si6", "centre's_charge": 2.04, "centre's_neighbours": [{"atoms": "Si6–O5", "group": "O(Si), which leaves", "length_ang": 1.66, "bond_order": 0.65, "charge": -1.03, "hydrogen_bonds_accepted": 0}, {"atoms": "Si6–F7", "group": "F", "length_ang": 1.679, "bond_order": 0.53, "charge": -0.64, "hydrogen_bonds_accepted": 0, "angle_from_the_leaving_atom": 92}, {"atoms": "Si6–F8", "group": "F", "length_ang": 1.633, "bond_order": 0.61, "charge": -0.59, "hydrogen_bonds_accepted": 0, "angle_from_the_leaving_atom": 119}, {"atoms": "Si6–F9", "group": "F", "length_ang": 1.69, "bond_order": 0.52, "charge": -0.64, "hydrogen_bonds_accepted": 0, "angle_from_the_leaving_atom": 93}, {"atoms": "Si6–O11", "group": "OH₂", "length_ang": 1.715, "bond_order": 0.59, "charge": -0.77, "hydrogen_bonds_accepted": 0, "angle_from_the_leaving_atom": 117}], "other_changing_bonds": [{"atoms": "F10–H17", "length_ang": 1.511, "bond_order": 0.17}, {"atoms": "O11–H15", "length_ang": 1.15, "bond_order": 0.47}, {"atoms": "O12–H15", "length_ang": 1.281, "bond_order": 0.35}]}, "intermediate 1", "saddle 1", "intermediate 2", "saddle 2", "intermediate 3", "saddle 3", "the products' complex"], "barrier_at_25_C_kJ_per_mol": {"ωB97M-V": 38.9, "PBE0-D3(BJ)": 48.3, "r²SCAN-D4": 41.2, "LC-ωPBE-D3(BJ)": 44.6, "ωB97M-V in C-PCM": 44.4}}, "net_reaction": {"about": "That bond's reaction with the neutral reagent, between separate molecules in the continuum with no explicit water, each at 1 mol/L but for water, which is pure. Against eight measured equilibria, ωB97M-V's net reactions are 28 kJ/mol (109%) too favourable for the four in which HF replaces a borate's OH, and 6 (47%) off on average for the rest. Against the NBS tables (Wagman et al., J. Phys. Chem. Ref. Data 11, Suppl. 2, 1982), ωB97M-V in SMD hydrates a lone HF 14 kJ/mol (43%) too weakly, and a water 4 kJ/mol (16%) too strongly, which by itself makes the side with HF too high.", "smiles": "F + O[Si](F)(F)O[Si](F)(F)F >> F[Si](F)(F)F + O[Si](O)(F)F", "free_energy_at_25_C_kJ_per_mol": {"ωB97M-V": -22.8, "PBE0-D3(BJ)": -21.1, "r²SCAN-D4": -25.5, "LC-ωPBE-D3(BJ)": -19.1, "CCSD(T)": -21.7, "ωB97M-V in C-PCM": -19.7}, "energy_without_thermal_terms_by_ωB97M-V_kJ_per_mol": -14.1}, "other_saddles_or_held_points": {"about": "These are the structures' own B3LYP-D4 energies, with no thermal terms, above the reactants' complex. None is on the paths above.", "list": [{"between": ["an adduct", "an adduct"], "is_a_saddle": true, "energy_kJ_per_mol": -40.7, "changing_bonds_ang": ["Si–O 2.91"]}, {"between": ["intermediate 3", "an adduct"], "is_a_saddle": true, "energy_kJ_per_mol": -20.8, "changing_bonds_ang": ["O–Si 1.99", "O–H 1.17", "O–H 1.25", "O–H 1.60"]}, {"between": ["intermediate 2", "an adduct"], "is_a_saddle": true, "energy_kJ_per_mol": -16.6, "changing_bonds_ang": ["O–H 1.14", "O–H 1.47", "O–H 1.30", "O–H 1.05"]}, {"between": ["the products' complex", "intermediate 2"], "is_a_saddle": true, "energy_kJ_per_mol": -15.0, "changing_bonds_ang": ["O–Si 1.97", "O–H 1.20", "O–H 1.22"]}, {"between": ["intermediate 1", "an adduct"], "is_a_saddle": true, "energy_kJ_per_mol": -7.2, "changing_bonds_ang": ["Si–F 2.11", "F–H 1.11", "O–H 1.55", "O–H 1.03", "O–H 1.24"]}, {"between": ["the products' complex", "an adduct"], "is_a_saddle": true, "energy_kJ_per_mol": -4.7, "changing_bonds_ang": ["O–Si 2.04", "O–H 1.16", "O–H 1.26"]}, {"between": ["intermediate 4", "an adduct"], "is_a_saddle": true, "energy_kJ_per_mol": -0.6, "changing_bonds_ang": ["Si–F 2.92"]}, {"between": ["the reactants' complex", "an adduct"], "is_a_saddle": true, "energy_kJ_per_mol": 9.4, "changing_bonds_ang": ["Si–F 2.46", "F–H 1.15", "O–H 1.20"]}]}, "starts_in_the_search": 9167, "doubts": ["Some of these results are doubtful; see the notes after them."], "series": ["SiF₃ bound to another Si through O, in which what changes is the group that leaves", "SiF₃–OSi(OH)F₂ with each etchant"], "structures_ang": {"the separate cluster": ["O -0.432 1.867 -1.147", "Si -0.924 0.371 -0.871", "F -2.399 0.310 -0.282", "F -0.963 -0.514 -2.192", "O 0.076 -0.316 0.177", "Si 1.107 -0.892 1.232", "F 1.940 -2.084 0.618", "F 0.362 -1.435 2.514", "F 2.125 0.220 1.701", "H -0.892 2.473 -1.750"], "the reactants' complex": ["O -0.097 -1.348 -1.612", "Si 1.371 -0.891 -1.245", "F 1.964 0.108 -2.342", "F 2.391 -2.124 -1.288", "O 1.557 -0.235 0.221", "Si 1.391 0.878 1.341", "F 2.065 0.320 2.669", "F -0.084 1.257 1.761", "F 2.196 2.204 1.019", "F -1.879 -1.322 0.019", "O 0.019 2.029 -0.873", "O -2.543 1.178 -0.359", "O -0.466 -1.855 2.211", "H -0.885 -1.350 -0.911", "H 0.185 2.045 -1.826", "H -0.926 1.754 -0.779", "H -3.167 1.205 -1.099", "H -2.363 0.212 -0.204", "H -1.000 -1.665 1.401", "H 0.269 -2.400 1.896"], "held point 1": ["O -1.214 -1.446 -0.405", "Si -1.652 -0.037 -0.931", "F -1.101 0.275 -2.404", "F -3.242 0.119 -1.094", "O -1.196 1.212 0.004", "Si -0.721 2.546 0.695", "F 0.764 2.938 0.320", "F -1.629 3.769 0.253", "F -0.824 2.463 2.271", "F -0.472 -1.834 1.797", "O 1.377 0.156 1.807", "O 1.048 -2.467 -1.583", "O 2.108 0.090 -0.906", "H -0.831 -1.665 0.790", "H 0.731 -0.581 1.892", "H 2.113 -0.088 2.388", "H 0.887 -2.596 -2.530", "H 0.177 -2.181 -1.214", "H 1.867 0.125 0.046", "H 1.810 -0.799 -1.196"], "intermediate 1": ["O 0.913 -1.314 -2.000", "Si 1.887 -0.992 -0.771", "F 2.175 -2.316 0.089", "F 3.312 -0.628 -1.400", "O 1.405 0.122 0.269", "Si 0.794 1.676 0.281", "F 1.397 1.984 -1.283", "F 0.197 1.422 1.859", "F 1.744 2.870 0.865", "F -1.608 -1.640 -1.668", "O -2.353 -0.235 0.061", "O -0.777 1.962 -0.227", "O -1.169 -0.919 2.351", "H -0.072 -1.447 -1.875", "H -1.992 -0.595 0.924", "H -1.872 0.628 -0.056", "H -1.979 -0.963 -0.828", "H -0.844 2.220 -1.159", "H -0.569 -0.145 2.309", "H -0.589 -1.691 2.257"], "saddle 1": ["O -0.098 -1.497 -1.864", "Si -0.127 -2.198 -0.411", "F 0.625 -3.617 -0.536", "F -1.643 -2.646 -0.119", "O 0.526 -1.386 0.773", "Si 0.300 -0.126 1.924", "F -0.861 -1.044 2.718", "F 1.554 -0.574 2.917", "F -0.179 1.199 2.860", "F -1.459 0.394 0.741", "O 1.171 0.945 0.886", "O -1.367 1.853 -1.110", "O 1.009 0.918 -1.721", "H 0.360 -0.614 -1.932", "H 1.213 0.946 -0.735", "H 1.178 1.854 1.217", "H -2.063 1.620 -1.747", "H -1.422 1.079 -0.120", "H -0.494 1.629 -1.544", "H 1.777 1.266 -2.196"], "intermediate 2": ["O -1.651 1.596 1.138", "Si -2.033 0.046 0.866", "F -2.580 -0.540 2.264", "F -3.363 0.036 -0.042", "O -0.887 -0.872 0.310", "Si -0.049 -1.474 -1.108", "F 0.873 -2.035 -2.435", "F -0.295 -3.079 -0.598", "F -1.476 -1.538 -2.033", "F 1.459 -1.496 -0.145", "O 0.280 0.198 -1.604", "O 2.019 0.278 1.493", "O 0.825 1.958 0.135", "H -0.765 1.901 0.818", "H 0.649 1.316 -0.657", "H 0.799 0.232 -2.419", "H 1.557 0.140 2.340", "H 1.798 -0.517 0.882", "H 1.561 1.104 0.991", "H 1.280 2.747 -0.198"], "saddle 2": ["O 2.691 0.796 1.484", "Si 1.233 0.257 1.892", "F 0.547 1.244 2.952", "F 1.347 -1.111 2.715", "O 0.253 0.121 0.616", "Si 0.879 -0.415 -1.173", "F 1.334 -0.953 -2.698", "F -0.194 0.735 -1.780", "F -0.398 -1.560 -1.123", "F 1.874 -1.514 -0.363", "O -2.074 0.734 0.807", "O 2.167 0.763 -1.056", "O -3.005 -0.920 -0.974", "H -0.898 0.446 0.701", "H 2.720 0.884 0.476", "H -2.209 1.652 0.518", "H -2.098 -1.270 -1.130", "H 1.906 1.632 -1.393", "H -3.512 -1.664 -0.614", "H -2.562 0.142 0.145"], "intermediate 3": ["O 2.708 0.814 1.446", "Si 1.266 0.355 1.979", "F 0.671 1.420 3.016", "F 1.399 -0.971 2.865", "O 0.232 0.153 0.757", "Si 0.936 -0.487 -1.310", "F 1.368 -1.041 -2.805", "F -0.134 0.693 -1.824", "F -0.375 -1.545 -1.145", "F 1.857 -1.548 -0.406", "O -2.251 0.660 0.968", "O 2.183 0.686 -1.099", "O -3.017 -0.864 -1.131", "H -0.773 0.371 0.842", "H 2.711 0.840 0.437", "H -2.434 1.593 0.777", "H -2.098 -1.189 -1.239", "H 1.948 1.557 -1.449", "H -3.538 -1.647 -0.897", "H -2.660 0.148 0.221"], "saddle 3": ["O 1.223 2.316 0.487", "Si -0.184 2.167 -0.258", "F -1.334 2.872 0.605", "F -0.133 3.042 -1.603", "O -0.670 0.675 -0.614", "Si -1.210 -1.059 1.006", "F -0.699 0.125 2.070", "F -2.684 -0.282 0.901", "F -1.677 -2.198 2.098", "F -1.615 -1.904 -0.401", "O 2.406 0.182 1.366", "O 0.428 -1.498 0.794", "O -0.366 -0.808 -2.712", "H -0.472 0.206 -1.485", "H 3.182 -0.053 0.833", "H 1.714 1.499 0.834", "H 0.548 -1.068 -2.910", "H 0.580 -2.133 0.080", "H -0.751 -1.573 -2.245", "H 1.716 -0.508 1.154"], "the products' complex": ["O 0.724 1.136 1.536", "Si 1.676 1.918 0.508", "F 1.646 3.498 0.785", "F 3.179 1.507 0.893", "O 1.386 1.735 -1.055", "Si -2.327 -0.771 0.118", "F -1.743 -1.360 -1.297", "F -3.535 0.049 -0.724", "F -1.112 -1.614 0.951", "F -3.454 -1.674 0.876", "O -1.744 0.648 0.774", "O 0.983 -0.647 -2.030", "O 1.513 -2.081 0.240", "H -0.222 0.938 1.278", "H 2.113 -1.616 0.843", "H -2.211 1.452 0.502", "H 1.272 -1.211 -1.269", "H 1.214 0.819 -1.453", "H 0.024 -0.807 -2.077", "H 0.617 -1.920 0.601"], "held point 2": ["O -1.075 -1.612 -0.336", "Si -1.728 -0.251 -0.752", "F -1.682 0.026 -2.332", "F -3.288 -0.174 -0.388", "O -1.062 1.066 -0.068", "Si -0.614 2.358 0.712", "F 0.656 3.041 0.061", "F -1.760 3.456 0.692", "F -0.306 2.077 2.238", "F 0.693 -2.623 -1.526", "O 2.071 0.344 1.002", "O 2.031 -0.247 -1.754", "O 0.264 -1.550 2.065", "H -0.125 -2.181 -0.984", "H 2.031 0.159 0.039", "H 1.456 -0.306 1.405", "H 1.590 -1.125 -1.770", "H 1.463 0.328 -2.288", "H -0.323 -1.167 2.734", "H -0.291 -1.619 1.251"], "intermediate 4": ["O -0.981 1.304 -1.733", "Si 0.610 1.334 -1.605", "F 1.155 2.533 -2.510", "F 1.278 0.033 -2.259", "O 1.190 1.499 -0.126", "Si 1.138 1.332 1.508", "F 2.184 0.280 2.177", "F -0.046 2.121 2.299", "F 2.194 2.589 1.791", "F -2.138 0.217 0.198", "O -1.775 -2.184 -0.908", "O -0.026 -0.079 1.444", "O 0.656 -2.297 0.302", "H -1.525 0.886 -0.980", "H -2.025 -1.321 -0.493", "H -2.423 -2.825 -0.581", "H -0.947 0.072 1.004", "H 0.327 -0.947 1.046", "H -0.193 -2.377 -0.209", "H 1.347 -2.168 -0.366"], "saddle 4": ["O -1.407 -1.790 -0.281", "Si -2.313 -0.491 -0.436", "F -3.143 -0.535 -1.810", "F -3.461 -0.552 0.682", "O -1.575 0.931 -0.405", "Si -0.444 1.772 0.473", "F 0.033 2.655 -0.873", "F -0.879 3.163 1.211", "F -0.795 0.938 1.900", "F 1.011 -2.026 -0.761", "O 1.138 1.114 0.522", "O 2.043 0.145 -1.499", "O 1.634 -1.155 1.659", "H -0.410 -1.864 -0.515", "H 1.596 0.776 -0.477", "H 1.290 0.313 1.133", "H 1.643 -0.775 -1.327", "H 1.632 0.484 -2.311", "H 1.419 -1.624 0.810", "H 0.989 -1.481 2.305"]}, "notes_on_the_results": {"doubts": ["For saddle 3: the surface is so flat that the vibrations don't confirm it as a saddle."]}, "run_times": ["search by a learned potential (OrbMol-v2) plus a model of solvation, 2 runs (10 to 20 atoms): 170 to 872 s each on 16 vCPUs (AMD EPYC, Intel Xeon).", "convergence of saddles, with the descents to their ends, by B3LYP-D4 in C-PCM water, in PySCF, 15 runs (20 atoms): 226 to 665 s each on 8 vCPUs (AMD EPYC).", "relaxation of the lowest candidates by B3LYP-D4 in C-PCM water, in PySCF, 8 runs (20 atoms): 47 to 533 s each on 8 vCPUs (AMD EPYC, Intel Xeon).", "vibrations by B3LYP-D4 in C-PCM water, in PySCF, 12 runs (20 atoms): 373 to 556 s each on 16 vCPUs (AMD EPYC, Intel Xeon).", "def2-TZVPD single points in PySCF, in four functionals in SMD water, and in ωB97M-V also in C-PCM and a vacuum, 24 runs (2 to 20 atoms): 11 to 1,113 s each on 4 vCPUs (AMD EPYC, Intel Xeon).", "search by a learned potential (OrbMol-v2) plus a model of solvation, 4 runs (2 to 10 atoms): 11 to 264 s each on 4 vCPUs (AMD EPYC, Intel Xeon).", "relaxation of the lowest candidates by B3LYP-D4 in C-PCM water, in PySCF, 5 runs (2 to 10 atoms): 12 to 411 s each on 4 vCPUs (AMD EPYC, Intel Xeon).", "vibrations by B3LYP-D4 in C-PCM water, in PySCF, 5 runs (2 to 10 atoms): 7 to 162 s each on 4 vCPUs (AMD EPYC, Intel Xeon)."]}